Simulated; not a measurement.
{"material": "amorphous SiO₂/largely crystalline HfO₂ with an oxide layer of 50% Lu and 50% Yb", "family": "dipole layers between amorphous silica and largely crystalline hafnia", "design": {"dopant": "Lu", "codopant": "Yb", "share": 50}, "added_cations_1e14_per_cm2": {"Lu": 3.63, "Yb": 3.63}, "method": "Learned potentials made this structure. NEP89 quenched the two films, and PET-MAD relaxed them, and then, with every mass set to 25 u, melted the middle of the stack at 5000 K, held it at 3200 K for 4.5 ps, cooled it to 1400 K in 9 ps and then to 100 K, and relaxed it. r²SCAN in VASP at 420 eV (PAW, Γ point, dipole correction) then relaxed it for up to 12 steps, towards 0.12 eV/Å. Atoms tagged 0 stayed where the potentials put them, and those tagged 2 moved as one body. A threshold shift is the vacuum step of a blank, which is the same stack with a layer of HfO₂, less this stack's. The learned potential is poor for open 4f shells, so it melted Lu in place of Yb, and only the DFT relaxation tells the two apart. There Yb is trivalent, with its 4f electrons held in the core, so their levels are left out of the gap. Our DFT code has no PAW file of Eu, Gd or Yb with 4f in the core, so VASP calculated these cells. The undoped ones are our DFT code's.", "check_against_measurements": "This method missed its check: for six elements, differences between mean shifts were 0.32 V off, where 0.25 was allowed and predicting no change gives 0.44. That supports a large change's direction, and not its size. The other quantities are unchecked. No measured shift was compared for Lu. No measured shift was compared for Yb.", "limits": "There is no silicon channel, gate metal or fixed charge, and the layer was put at the interface by hand. The potentials have no explicit long-range electrostatics. PET-MAD's energies favour large dipoles more than r²SCAN's do, so it probably exaggerates differences between layers. The slab's free faces can set its gap. The melt's height is fixed by an assumed volume for each oxide, which the added thickness mostly repeats.", "note": "This is one small glass. Its step scatters from glass to glass by 0.6 to 1.2 V, depending on the layer, so only the mean of many is a prediction. A state's shares are of its weight inside VASP's PAW spheres, and another division would give other shares.", "zero_of_the_shifts": "The blank only adds HfO₂ to HfO₂, which should shift nothing, yet its vacuum step lies 0.26 ± 0.05 V from that of the stack with no layer, for an unknown cause. So the zero of these shifts is unsure by about that much, and those from the blank were mostly more negative than the measured ones.", "threshold_shift_of_all_cells_V": {"mean": -0.288, "standard_error": 0.083, "cells": 128, "mean_from_the_stack_with_no_layer": -0.023}, "r2SCAN": {"vacuum_step_hafnia_less_silica_eV": -1.883, "slab_gap_eV": 3.691, "highest_filled_state_shares": {"Si": 0.0, "O": 0.92, "Hf": 0.08, "Lu": 0.0, "Yb": 0.0}, "lowest_empty_state_shares": {"Si": 0.0, "O": 0.17, "Hf": 0.82, "Lu": 0.0, "Yb": 0.0}, "threshold_shift_V": 0.723, "largest_force_left_eV_per_angstrom": 0.262, "dopants": {"Lu": {"effective_coordination_number": 5.08, "oxygen_bond_angstrom": 2.184, "share_of_its_oxygens_on_Si": 0.25, "share_of_its_oxygens_on_Hf": 0.8}, "Yb": {"effective_coordination_number": 5.04, "oxygen_bond_angstrom": 2.205, "share_of_its_oxygens_on_Si": 0.38, "share_of_its_oxygens_on_Hf": 0.69}}, "Si_O_Si_bridges": 42, "oxygens_on_one_Si": 12, "O_O_bonds": 0}, "structure_from_the_learned_potentials": {"cell_angstrom": [10.5, 10.5, 30.0], "elements": "Si Si O O Si O Si O Si Si O O O O O O Si O O Si O O Si O O O O O Si O O O O Si O O Si Si O O Si O Si Si O O Si Si O O O O O O Si O O O O O O O Si O O Si O Si Si O O Si O O O O O O Hf O Hf O O O Hf O O O O O O O Hf O O Hf O O O Hf O Hf Hf Hf Hf O Hf O Hf Hf O Hf O O O O O Hf O O Hf Hf O O Hf Hf O O O O O O O O O Hf Hf O O O Hf O Hf Hf Lu Yb Yb O O O O O Lu O O O Lu O Lu O Yb Yb O O", "tags": "01010000111000011101111001001111111001100001110001010110001110011110111022211112211121111122122211112122122121122121211221212111121112221121111211111111111111111111", "positions_angstrom": [[4.026, 0.804, 6.458], [8.462, 2.559, 12.428], [7.85, 9.579, 5.612], [8.031, 6.286, 10.211], [6.425, 9.243, 6.37], [7.815, 1.216, 8.826], [9.622, 6.257, 6.288], [5.628, 2.714, 9.106], [4.583, 7.892, 11.119], [1.89, 3.284, 10.53], [9.718, 6.723, 12.584], [0.784, 2.546, 5.767], [5.471, 4.987, 5.819], [0.204, 5.222, 5.587], [9.85, 6.064, 7.906], [5.947, 7.717, 10.232], [6.839, 1.916, 9.935], [1.903, 9.886, 9.764], [6.724, 6.075, 7.88], [6.614, 6.296, 9.506], [0.586, 4.198, 10.084], [3.372, 3.966, 10.388], [0.978, 1.644, 12.847], [9.876, 7.841, 5.94], [8.093, 5.905, 5.778], [3.867, 9.353, 11.366], [2.8, 4.302, 5.707], [1.184, 4.244, 7.78], [5.034, 6.733, 14.08], [6.143, 0.827, 10.948], [1.154, 6.578, 9.46], [2.056, 1.95, 9.635], [7.404, 1.525, 13.205], [4.672, 4.019, 9.406], [5.625, 5.139, 10.06], [3.598, 0.368, 7.992], [8.024, 10.09, 8.736], [1.954, 6.873, 10.81], [4.793, 7.273, 12.584], [4.524, 2.376, 6.302], [1.084, 0.961, 6.071], [5.212, 10.276, 5.986], [9.383, 9.387, 6.182], [6.595, 9.038, 14.308], [9.912, 1.782, 12.387], [1.752, 2.87, 12.094], [1.238, 4.073, 6.168], [2.177, 0.593, 8.78], [4.113, 4.438, 7.959], [4.808, 2.115, 12.808], [6.049, 7.687, 5.971], [3.482, 7.004, 10.339], [2.629, 0.649, 5.59], [8.356, 9.531, 10.186], [5.941, 1.025, 12.565], [6.734, 9.429, 7.972], [9.28, 9.691, 7.787], [1.032, 0.646, 7.658], [7.808, 2.792, 10.929], [1.746, 5.826, 12.023], [1.45, 8.243, 11.545], [10.432, 10.447, 5.489], [4.257, 4.004, 6.402], [5.781, 10.109, 13.38], [6.107, 5.497, 13.995], [0.654, 6.231, 13.17], [10.471, 7.963, 18.119], [0.467, 5.274, 8.8], [2.246, 9.638, 11.314], [5.542, 7.974, 15.008], [1.67, 0.257, 12.301], [6.55, 6.152, 6.285], [5.502, 9.741, 23.699], [7.967, 8.322, 22.356], [2.952, 9.865, 23.812], [7.485, 2.546, 20.858], [1.221, 6.687, 20.114], [0.136, 1.083, 21.742], [3.042, 5.487, 16.586], [10.475, 9.892, 23.855], [9.803, 1.318, 23.502], [7.324, 9.828, 15.548], [0.169, 8.172, 21.788], [4.954, 4.944, 17.36], [9.57, 4.656, 23.369], [4.205, 7.029, 19.326], [8.491, 3.903, 13.272], [8.191, 6.432, 20.622], [6.867, 4.524, 19.084], [0.133, 4.668, 21.672], [3.063, 6.522, 23.74], [7.991, 4.47, 22.185], [2.87, 1.048, 19.152], [0.567, 2.981, 23.649], [8.436, 6.348, 23.83], [6.723, 9.926, 22.129], [5.777, 2.723, 15.396], [1.182, 0.51, 18.076], [5.379, 5.078, 21.65], [10.229, 3.772, 15.451], [5.531, 1.266, 21.893], [0.5, 7.441, 16.129], [4.206, 8.204, 23.25], [1.896, 2.977, 22.123], [4.704, 2.843, 17.061], [2.719, 8.231, 21.836], [1.608, 9.928, 22.206], [8.49, 4.54, 15.956], [4.258, 1.018, 23.503], [10.22, 0.693, 19.479], [7.031, 7.82, 18.208], [9.628, 7.997, 23.407], [0.376, 6.408, 23.711], [6.606, 10.184, 20.088], [2.797, 4.77, 21.896], [0.001, 9.434, 15.884], [5.784, 1.708, 24.511], [0.747, 4.07, 18.591], [0.608, 2.841, 17.065], [8.654, 2.928, 24.211], [6.932, 6.296, 22.313], [8.478, 4.229, 20.187], [8.042, 0.838, 22.781], [9.73, 2.782, 19.452], [4.326, 4.905, 23.404], [5.554, 8.476, 19.442], [9.564, 5.359, 18.754], [9.177, 0.61, 17.612], [2.413, 7.443, 16.979], [3.483, 2.982, 23.574], [1.549, 10.036, 20.174], [5.541, 8.173, 21.5], [3.306, 3.642, 15.729], [5.555, 6.734, 23.687], [2.736, 1.113, 21.982], [1.69, 6.432, 22.142], [6.221, 1.642, 19.746], [9.252, 9.46, 19.779], [6.015, 4.261, 24.191], [4.477, 2.598, 19.428], [0.354, 0.855, 16.211], [3.439, 1.372, 17.331], [9.804, 7.484, 19.931], [6.844, 2.775, 23.271], [7.423, 1.471, 15.828], [4.591, 4.909, 19.564], [8.378, 7.921, 11.405], [9.356, 1.936, 15.344], [3.753, 5.975, 14.683], [4.033, 9.764, 19.137], [1.176, 1.71, 14.454], [1.737, 2.623, 19.99], [4.587, 3.778, 14.026], [6.445, 1.761, 17.762], [1.16, 7.277, 14.28], [0.879, 5.302, 16.599], [2.349, 8.167, 18.985], [7.527, 8.076, 13.383], [8.615, 9.057, 17.229], [2.663, 4.7, 18.498], [7.661, 5.777, 17.486], [8.25, 5.849, 14.059], [8.907, 7.11, 16.038], [0.303, 4.871, 13.96]]}, "structure_after_r2SCAN": {"cell_angstrom": [10.5, 10.5, 30.0], "elements": "Si Si O O Si O Si O Si Si O O O O O O Si O O Si O O Si O O O O O Si O O O O Si O O Si Si O O Si O Si Si O O Si Si O O O O O O Si O O O O O O O Si O O Si O Si Si O O Si O O O O O O Hf O Hf O O O Hf O O O O O O O Hf O O Hf O O O Hf O Hf Hf Hf Hf O Hf O Hf Hf O Hf O O O O O Hf O O Hf Hf O O Hf Hf O O O O O O O O O Hf Hf O O O Hf O Hf Hf Lu Yb Yb O O O O O Lu O O O Lu O Lu O Yb Yb O O", "tags": "01010000111000011101111001001111111001100001110001010110001110011110111022211112211121111122122211112122122121122121211221212111121112221121111211111111111111111111", "positions_angstrom": [[4.026, 0.804, 6.458], [8.486, 2.457, 12.394], [7.85, 9.579, 5.612], [8.01, 6.44, 10.248], [6.425, 9.243, 6.37], [7.815, 1.216, 8.826], [9.622, 6.257, 6.288], [5.628, 2.714, 9.106], [4.544, 7.869, 10.988], [1.926, 3.274, 10.507], [9.822, 6.308, 12.593], [0.784, 2.546, 5.767], [5.471, 4.987, 5.819], [0.204, 5.222, 5.587], [9.85, 6.064, 7.906], [5.806, 7.759, 10.0], [6.833, 1.916, 9.914], [1.867, 9.896, 9.774], [6.724, 6.075, 7.88], [6.605, 6.378, 9.492], [0.621, 4.197, 10.083], [3.415, 3.954, 10.406], [0.941, 1.573, 12.779], [9.876, 7.841, 5.94], [8.093, 5.905, 5.778], [3.811, 9.295, 11.376], [2.8, 4.302, 5.707], [1.184, 4.244, 7.78], [5.055, 6.528, 13.856], [6.152, 0.778, 10.873], [1.001, 6.615, 9.522], [2.093, 1.969, 9.585], [7.365, 1.478, 13.158], [4.704, 4.041, 9.403], [5.666, 5.159, 10.052], [3.598, 0.368, 7.992], [8.024, 10.09, 8.736], [1.918, 6.859, 10.803], [4.791, 7.158, 12.409], [4.524, 2.376, 6.302], [1.084, 0.961, 6.071], [5.212, 10.276, 5.986], [9.383, 9.387, 6.182], [6.749, 8.853, 14.103], [9.888, 1.614, 12.254], [1.753, 2.774, 12.04], [1.238, 4.073, 6.168], [2.177, 0.593, 8.78], [4.113, 4.438, 7.959], [4.737, 1.863, 12.786], [6.049, 7.687, 5.971], [3.384, 7.048, 10.211], [2.629, 0.649, 5.59], [8.367, 9.5, 10.182], [5.944, 0.876, 12.484], [6.734, 9.429, 7.972], [9.28, 9.691, 7.787], [1.032, 0.646, 7.658], [7.78, 2.79, 10.945], [1.886, 5.762, 11.974], [1.327, 8.217, 11.523], [10.432, 10.447, 5.489], [4.257, 4.004, 6.402], [5.887, 9.914, 13.217], [6.071, 5.252, 13.68], [0.786, 5.895, 13.17], [10.401, 7.797, 17.993], [0.467, 5.274, 8.8], [2.205, 9.591, 11.311], [5.77, 7.691, 14.762], [1.645, 0.173, 12.334], [6.55, 6.152, 6.285], [5.402, 9.52, 23.506], [7.867, 8.1, 22.163], [2.852, 9.643, 23.619], [7.424, 2.309, 20.636], [1.124, 6.463, 19.935], [0.036, 0.876, 21.559], [2.94, 5.319, 16.402], [10.375, 9.671, 23.662], [9.703, 1.097, 23.309], [7.353, 9.674, 15.391], [0.076, 7.942, 21.609], [4.855, 4.788, 17.199], [9.47, 4.434, 23.176], [4.106, 6.844, 19.193], [8.744, 3.752, 13.301], [8.102, 6.218, 20.466], [6.774, 4.34, 18.92], [0.025, 4.459, 21.494], [2.963, 6.301, 23.547], [7.891, 4.249, 21.992], [2.768, 0.862, 18.98], [0.467, 2.76, 23.456], [8.336, 6.126, 23.637], [6.623, 9.705, 21.936], [5.706, 2.6, 15.277], [1.069, 0.382, 17.945], [5.286, 4.848, 21.472], [10.136, 3.588, 15.242], [5.431, 1.044, 21.7], [0.427, 7.302, 16.036], [4.106, 7.983, 23.057], [1.796, 2.756, 21.93], [4.596, 2.685, 16.916], [2.619, 8.01, 21.643], [1.508, 9.706, 22.013], [8.429, 4.48, 15.769], [4.158, 0.797, 23.31], [10.118, 0.52, 19.329], [6.946, 7.673, 18.053], [9.528, 7.776, 23.214], [0.276, 6.186, 23.518], [6.494, 9.98, 19.907], [2.697, 4.548, 21.702], [-0.046, 9.284, 15.782], [5.684, 1.487, 24.318], [0.657, 3.936, 18.388], [0.474, 2.693, 16.899], [8.554, 2.706, 24.018], [6.832, 6.075, 22.119], [8.392, 4.028, 20.005], [7.942, 0.616, 22.588], [9.664, 2.623, 19.27], [4.226, 4.684, 23.211], [5.434, 8.301, 19.258], [9.445, 5.198, 18.591], [9.079, 0.428, 17.49], [2.342, 7.262, 16.874], [3.382, 2.761, 23.38], [1.453, 9.823, 20.0], [5.426, 7.988, 21.314], [3.244, 3.48, 15.577], [5.455, 6.513, 23.494], [2.636, 0.892, 21.788], [1.59, 6.21, 21.949], [6.104, 1.432, 19.582], [9.167, 9.268, 19.634], [5.914, 4.039, 23.998], [4.383, 2.419, 19.264], [0.234, 0.72, 16.098], [3.346, 1.205, 17.173], [9.706, 7.284, 19.768], [6.744, 2.554, 23.078], [7.312, 1.31, 15.695], [4.494, 4.726, 19.38], [8.947, 7.91, 11.324], [9.224, 1.773, 15.256], [3.791, 5.839, 14.567], [3.919, 9.568, 18.956], [1.039, 1.658, 14.39], [1.654, 2.425, 19.83], [4.503, 3.584, 13.882], [6.317, 1.548, 17.604], [1.181, 7.021, 14.252], [0.773, 5.16, 16.496], [2.258, 7.96, 18.856], [7.782, 7.999, 13.175], [8.555, 8.89, 17.102], [2.587, 4.48, 18.295], [7.57, 5.62, 17.334], [8.162, 5.762, 13.93], [8.839, 7.003, 15.899], [0.741, 4.481, 13.904]]}, "run_times": ["melt and quench of 2 cells with the learned potential PET-MAD, 64 runs (164 atoms): 2,031 to 5,452 s each on 4 vCPUs (AMD EPYC, Intel Xeon).", "r²SCAN relaxation in VASP, 128 runs (164 atoms): 2,058 to 8,592 s each on 16 vCPUs (AMD EPYC, Intel Xeon).", "HSE06 single point in VASP, 4 runs (164 atoms): 1,301 to 2,022 s each on 16 vCPUs (AMD EPYC, Intel Xeon)."]}